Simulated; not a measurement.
{"formula": "LiCuO", "space_group": "I4/mmm", "property": "large polarons", "method": {"name": "r²SCAN, by Fröhlich's model and Feynman's solution of it, from the band masses, the Born charges and the vibrations at Γ", "program": "dft", "known_error": "In our tests on six simple semiconductors and halides, the electrons' coupling lay within 20% of the value that follows from measurements in five (listed by Devreese, arXiv:cond-mat/0004497) and was half of it in CuCl (whose measured phonon we took from memory), and holes, edges of d or f bands and compounds of Pb, Bi or Po weren't tested."}, "notes": ["Masses are in electron masses, at the polar phonons' energy from each band edge, and α is the Fröhlich coupling. The model leaves out short-range forces, which can trap a carrier whatever its α.", "Here k is in the reciprocal vectors of the cell that is given.", "The remaining notes are on the crystal's structure and ground state.", "r²SCAN puts Cu's and Ag's filled d levels too high, so such a compound's gap is typically 0.8 to 1.5 eV too narrow, and can close."], "caution": "Some of these results are doubtful; see the notes after them.", "values": {"electron_frohlich_coupling": 0.628, "electron_polaron_binding_meV": 43, "electron_polaron_mass_m_e": 0.7, "hole_frohlich_coupling": 1.38, "hole_polaron_binding_meV": 95, "hole_polaron_mass_m_e": 4.4, "mean_longitudinal_polar_phonon_meV": 68}, "structure": {"cell": {"a": 8.394, "c": 3.824}, "sites": [["Li", "8i", 0.3518, 0, 0], ["Cu", "8h", 0.3412, 0.3412, 0], ["O", "8j", 0.1904, 0.5, 0]], "relaxed_in": "r²SCAN", "starting_structure": "a measured one from the Crystallography Open Database"}, "ground_state": {"method": "r²SCAN", "program": "dft", "energy_above_hull_meV_per_atom": 0, "magnetic_order": "none"}, "notes_on_the_results": {"notes": ["ε∞ is 5.45 and ε₀ is 7.90, and 1/ε∞ − 1/ε₀, as a mean over directions, is 0.0560. The longitudinal polar modes that screen most lie between 48 and 81 meV.", "Electrons, at a point near k = (0, 0, 0.58): the conductivity mass is 0.63, and α uses ⟨√m⟩² = 0.61. Summed over the polar modes, α is 0.63, and with a mean phonon of 68 meV the length √(ħ/2mω) is 9.6 Å. The polaron is bound by 42.8 meV, and its mass is 0.70.", "Holes, at the zone-boundary point k = (1, 0, 0): the conductivity mass is 3.4, and α uses ⟨√m⟩² = 3.0. Summed over the polar modes, α is 1.38, and with a mean phonon of 68 meV the length √(ħ/2mω) is 4.3 Å. The polaron is bound by 95.1 meV, and its mass is 4.4. So heavy a carrier, with so short a length, may really be a small polaron, which this model doesn't describe.", "Each band within 0.12 eV of an edge is calculated out to 0.4 Å⁻¹ from it, and interpolated smoothly between the calculated directions. The conductivity mass is from the carriers' mean squared speed in those bands, by Boltzmann's weights. Their kT is set to two fifths of the phonons' energy, so that a parabolic band's current would be carried at that energy.", "For the coupling and the range of masses, a band is taken as a parabola in each direction, which understates α and the polaron's mass where it flattens further out. Where it doesn't reach the phonons' energy, the parabola is fitted where it comes nearest to that, and is rough. In the coupling, a split-off band counts by its Boltzmann factor at 300 K, or is left out if it's over 0.04 eV away and flat in some direction. A polaron's mass is the conductivity mass times the factor that Feynman's whole solution gives for the ellipsoid that best fits its band.", "With so narrow a calculated gap, ε∞ and a light band's mass can be far off, and the polarons' values with them."]}, "run_times": {"this_property": ["r²SCAN DFPT Γ-point phonons, permittivity and Born charges with their ground state (12 atoms, 160 k-points, further k-points of its own for the field's response): 24 s on 16 vCPUs (AMD EPYC).", "r²SCAN single point with band energies, 3 runs (12 atoms, 81 k-points): from 5 s (bands at 1 k-point) to 10 s (bands at 49 k-points) on 4 vCPUs (AMD EPYC), summing to 22 s.", "Together these used 7.9 vCPU-minutes."]}}